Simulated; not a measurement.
{"formula": "C7H3N2O6Rb", "space_group": "C2/c", "property": "band gap", "method": {"name": "HSE06, without phonons or spin–orbit coupling, but for the values that name the coupling", "program": "dft", "known_error": "In our tests on 150 semiconductors to which it gave 1 to 4 eV, HSE06 missed the measured gap by 0.3 eV on average, and was up to about 1 eV too narrow in ionic ones."}, "caution": "The crystal's structure or ground state is in some doubt; see the notes after the results.", "structure": {"cell": {"a": 10.058, "b": 18.461, "c": 7.391, "beta": 138.51}, "sites": [["Rb", "4e", 0, 0.0451, 0.25], ["C", "4e", 0, 0.6342, 0.25], ["C", "4e", 0, 0.7868, 0.25], ["C", "4e", 0, 0.869, 0.25], ["C", "8f", 0.0523, 0.251, 0.9592], ["C", "8f", 0.0542, 0.3262, 0.9568], ["O", "8f", 0.0128, 0.1006, 0.9145], ["O", "8f", 0.096, 0.4315, 0.1625], ["O", "8f", 0.2051, 0.3314, 0.3909], ["N", "8f", 0.1222, 0.366, 0.1857], ["H", "4e", 0, 0.5757, 0.25], ["H", "8f", 0.092, 0.222, 0.1218]], "relaxed_in": "r²SCAN+rVV10", "starting_structure": "a measured one from the Crystallography Open Database"}, "values": {"band_gap_eV": 3.27, "gap_type": "direct", "valence_top_at": "Γ", "conduction_bottom_at": "Γ", "least_direct_gap_eV": 3.27, "band_gap_with_spin_orbit_eV": 3.27}, "ground_state": {"method": "r²SCAN+rVV10", "program": "dft", "energy_above_hull_meV_per_atom": 508, "band_gap_eV": 1.96, "magnetic_order": "none"}, "notes_on_the_results": {"notes": ["Spin–orbit coupling doesn't change the gap in r²SCAN on this structure, and so is taken not to change HSE06's.", "The remaining notes are on the crystal's structure and ground state.", "Its volume ends 6% smaller than in the measured structure from which it began."]}, "run_times": {"this_property": ["HSE06 single point with band energies (38 atoms, 24 k-points, bands at 2 k-points): 39 s on 16 vCPUs (AMD EPYC).", "r²SCAN single point (38 atoms, 24 k-points): 13 s on 4 vCPUs (AMD EPYC).", "r²SCAN single point (38 atoms, 90 k-points): 16 s on 16 vCPUs (AMD EPYC).", "r²SCAN single point with band energies, 2 runs (38 atoms, 24 k-points): 7 s (bands at 11 k-points) and 11 s (bands at 45 k-points) on 16 vCPUs (AMD EPYC).", "r²SCAN+SOC single point with band energies (38 atoms, 24 k-points, with a search for the band edges over many further k-points): 31 s on 16 vCPUs (AMD EPYC).", "Together these used 29 vCPU-minutes.", "Of these, the runs added for a study of the band edges with spin–orbit coupling (methods run: r²SCAN, r²SCAN+SOC) used 18 vCPU-minutes.", "A calculation may also rest on runs that weren't added for it."]}}